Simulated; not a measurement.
{"material": "amorphous Hf₄₃Y₃₆Al₂₁ oxynitride with 43% N", "family": "amorphous high-κ oxides", "design": {"base": "Hf", "second": "Y", "second_percent": 36, "third": "Al", "third_percent": 21, "fourth": null, "fourth_percent": 0, "nitrogen": 43}, "nominal_atomic_percent": {"Al": 8.71, "Hf": 17.83, "N": 25.17, "O": 33.36, "Y": 14.93}, "method": "One cell of this glass, which learned potentials quenched from the melt and DFT then relaxed. One cell's values scatter about the glass's. Springs kept the hot anions from pairing. So fast a quench leaves more disorder than a real glass has, and the composition may really crystallise or unmix. VASP then calculated the cells in r²SCAN+rVV10 at one k-point, without spin. A cell counts as relaxed if no force is over 0.15 eV/Å. A learned potential proposes how the ions follow a strain or a field, and directions in which it slides are pinned. That can leave one cell's modulus a fifth too high. The moduli are Voigt's averages, an upper bound. Neighbours are counted within 1.32 times the cation's usual distance to its three nearest anions, and their means are over the cations. The mean bond length averages each kind of bond's median. The formation energy is from the elements' crystals and molecules, whose runs had their own cutoff and k-meshes, with no correction. The electrons' responses are plain r²SCAN's. The spectrum is of independent electrons on a finer mesh, with the empty bands raised by HSE06's shift. Tauc's line is fitted where α is 30,000 to 200,000 per cm, and no gap is given where it ends well below the cells' lowest transitions. The index is at 633 nm, from ε∞ in a finite field, with that spectrum's dispersion.", "check_against_measurements": {"summary": "Against measurements on dense films and bulk glasses of oxides and oxynitrides, this method's mean error, and its root-mean-square error in a change, were: density 1% low and 5% (45 cases); Young's modulus 18% low and 21% (29 cases); index 1% high and 3% (34 cases); dielectric constant κ 3% low and 37% (76 cases); Tauc gap 13% low and 23% (31 cases, and 1 with no value). Over amorphous materials of all sorts, they were 1% high and 2% for 50 bond lengths, and 1% high and 13% for 53 coordination numbers. No formation energy or thermal conductivity was compared.", "properties": {"density": {"bar": "met", "least_change_taken_as_resolved": "12%"}, "Young's modulus": {"bar": "missed, with an error in a change of 21% (23% among films), against a bar of 11% and 64% for predicting no change", "least_change_taken_as_resolved": "26%"}, "refractive index": {"bar": "missed, with an error in a change of 4.1% among films, against a bar of 3.5% and 19% for predicting no change", "least_change_taken_as_resolved": "7%"}, "dielectric constant κ": {"bar": "missed, with an error in a change of 37% (45% among films), against a bar of 15% and 90% for predicting no change", "least_change_taken_as_resolved": "57%"}, "Tauc gap": {"bar": "missed, with an error in a change of 23%, against a bar of 9% and 39% for predicting no change", "least_change_taken_as_resolved": "26%"}, "mean bond length": {"bar": "missed, with an error in a change of 2.7% among films, against a bar of 2% and 22% for predicting no change", "least_change_taken_as_resolved": "4%"}, "mean coordination number": {"bar": "missed, with an error in a change of 13% (15% among films), against a bar of 10% and 69% for predicting no change", "least_change_taken_as_resolved": "17%"}}}, "atoms_in_the_cell": {"Al": 8, "Hf": 18, "N": 25, "O": 33, "Y": 15}, "density_g_per_cm3": 7.155, "youngs_modulus_gpa": 142.864, "mean_coordination": 5.585, "mean_bond_length_angstrom": 2.174, "formation_energy_ev_per_atom": -2.8, "static_dielectric_constant": 19.226, "refractive_index": 2.278, "tauc_gap_ev": 3.685, "bulk_modulus_gpa": 138.141, "shear_modulus_gpa": 53.804, "electronic_dielectric_constant": 4.92, "hse06_gap_between_levels_at_gamma_ev": 3.599, "failures": [], "structure_from_the_learned_potential": {"cubic_cell_side_angstrom": 10.945, "positions_angstrom": {"Al": [[8.164, 8.891, 6.129], [5.126, 5.903, 2.937], [3.107, 5.604, 0.621], [0.484, 10.56, 5.406], [3.402, 9.607, 6.372], [8.151, 8.299, 1.315], [3.036, 2.288, 0.964], [2.983, 3.916, 3.331]], "Hf": [[0.387, 1.721, 3.316], [0.125, 7.823, 6.352], [8.114, 6.048, 3.627], [9.148, 4.38, 9.892], [0.866, 9.644, 8.582], [3.386, 8.334, 1.556], [3.024, 7.12, 8.73], [5.269, 3.675, 5.345], [9.183, 2.123, 1.008], [8.344, 4.994, 7.027], [0.431, 7.73, 3.068], [6.025, 8.851, 3.981], [9.704, 1.746, 6.908], [9.182, 10.17, 3.478], [0.235, 10.045, 0.949], [10.808, 4.958, 4.848], [3.049, 6.419, 5.512], [0.946, 1.803, 9.544]], "N": [[0.055, 0.705, 7.986], [4.05, 5.13, 4.221], [4.684, 7.671, 3.015], [9.825, 8.695, 1.882], [10.641, 2.973, 10.648], [10.161, 5.912, 6.663], [0.894, 7.417, 8.368], [2.701, 3.986, 1.516], [2.7, 5.309, 7.104], [1.694, 0.785, 4.711], [1.181, 6.721, 4.805], [10.487, 9.075, 4.584], [10.005, 3.171, 2.652], [9.846, 0.927, 4.874], [8.864, 3.357, 8.082], [3.91, 7.834, 6.757], [1.685, 9.28, 2.18], [10.162, 0.475, 2.056], [10.1, 6.015, 3.127], [7.941, 5.947, 8.856], [9.518, 8.847, 7.391], [1.509, 9.516, 6.546], [7.867, 3.658, 0.209], [4.637, 10.084, 4.857], [7.354, 7.468, 5.028]], "O": [[2.448, 5.302, 9.889], [3.767, 7.248, 10.857], [4.949, 5.417, 1.215], [4.632, 1.618, 1.493], [6.333, 4.993, 6.449], [1.794, 2.991, 8.203], [6.814, 9.175, 7.341], [10.268, 9.398, 10.051], [7.434, 6.77, 1.824], [2.783, 9.088, 9.142], [7.598, 8.396, 10.571], [7.257, 9.541, 2.363], [6.519, 2.145, 5.228], [4.954, 6.173, 8.854], [1.401, 3.699, 4.081], [8.263, 0.774, 10.644], [7.624, 10.15, 4.934], [0.027, 3.272, 6.206], [6.52, 4.688, 3.307], [8.678, 4.484, 4.941], [4.376, 9.962, 0.922], [2.971, 1.986, 10.18], [3.832, 2.527, 4.136], [1.895, 1.362, 1.943], [7.37, 1.732, 2.181], [4.377, 2.815, 6.883], [1.39, 10.886, 10.295], [5.441, 3.38, 10.09], [10.417, 5.775, 10.573], [4.023, 10.902, 7.453], [1.889, 6.564, 1.695], [5.982, 0.249, 9.684], [7.881, 0.877, 7.571]], "Y": [[0.786, 4.982, 8.117], [8.27, 2.498, 4.02], [0.345, 4.732, 1.435], [3.839, 10.874, 9.687], [8.18, 10.118, 9.004], [5.968, 7.115, 7.159], [6.313, 6.384, 10.544], [7.065, 2.198, 9.272], [3.405, 0.405, 3.346], [3.831, 3.908, 8.751], [6.316, 0.107, 0.954], [9.7, 7.404, 9.276], [2.201, 2.493, 6.042], [5.957, 0.284, 6.396], [5.954, 3.406, 1.349]]}}, "structure_relaxed_by_dft": {"cubic_cell_side_angstrom": 10.939, "positions_angstrom": {"Al": [[8.139, 8.904, 6.138], [5.153, 5.896, 2.925], [3.135, 5.604, 0.609], [0.479, 10.549, 5.392], [3.379, 9.602, 6.382], [8.145, 8.303, 1.331], [3.035, 2.284, 0.964], [3.0, 3.902, 3.326]], "Hf": [[0.383, 1.754, 3.342], [0.107, 7.813, 6.349], [8.119, 6.042, 3.621], [9.132, 4.376, 9.885], [0.867, 9.647, 8.577], [3.385, 8.309, 1.573], [3.026, 7.141, 8.751], [5.254, 3.666, 5.346], [9.172, 2.101, 1.009], [8.338, 5.011, 7.018], [0.428, 7.75, 3.082], [6.03, 8.859, 3.999], [9.697, 1.737, 6.892], [9.164, 10.177, 3.483], [0.251, 10.06, 0.956], [10.821, 4.94, 4.846], [3.048, 6.404, 5.494], [0.932, 1.809, 9.547]], "N": [[0.047, 0.71, 7.99], [4.068, 5.125, 4.197], [4.717, 7.666, 3.013], [9.831, 8.707, 1.875], [10.625, 2.983, 10.645], [10.175, 5.888, 6.664], [0.906, 7.405, 8.365], [2.733, 3.989, 1.505], [2.701, 5.211, 7.018], [1.692, 0.786, 4.713], [1.174, 6.708, 4.801], [10.48, 9.07, 4.577], [9.984, 3.195, 2.65], [9.833, 0.923, 4.85], [8.863, 3.364, 8.059], [3.881, 7.822, 6.779], [1.703, 9.304, 2.219], [10.171, 0.487, 2.063], [10.102, 6.023, 3.126], [7.938, 5.952, 8.858], [9.496, 8.845, 7.393], [1.492, 9.513, 6.541], [7.844, 3.617, 0.184], [4.623, 10.068, 4.87], [7.368, 7.472, 5.031]], "O": [[2.46, 5.306, 9.879], [3.794, 7.258, 10.836], [4.965, 5.426, 1.198], [4.619, 1.597, 1.492], [6.322, 4.998, 6.434], [1.786, 2.986, 8.206], [6.779, 9.182, 7.334], [10.268, 9.402, 10.048], [7.432, 6.766, 1.826], [2.773, 9.092, 9.15], [7.584, 8.414, 10.586], [7.26, 9.54, 2.377], [6.522, 2.155, 5.22], [4.942, 6.148, 8.835], [1.403, 3.702, 4.04], [8.249, 0.761, 10.634], [7.602, 10.16, 4.941], [0.042, 3.232, 6.169], [6.534, 4.659, 3.303], [8.685, 4.502, 4.943], [4.374, 9.938, 0.92], [2.952, 1.994, 10.177], [3.828, 2.52, 4.161], [1.874, 1.384, 1.942], [7.366, 1.722, 2.167], [4.447, 2.744, 6.917], [1.391, 10.889, 10.291], [5.412, 3.316, 10.092], [10.412, 5.774, 10.569], [3.975, 10.906, 7.464], [1.939, 6.586, 1.68], [5.979, 0.227, 9.661], [7.878, 0.882, 7.554]], "Y": [[0.809, 4.988, 8.124], [8.238, 2.536, 3.999], [0.357, 4.738, 1.427], [3.828, 10.88, 9.701], [8.164, 10.113, 8.996], [5.959, 7.109, 7.158], [6.299, 6.422, 10.537], [7.044, 2.192, 9.248], [3.364, 0.36, 3.324], [3.836, 3.888, 8.746], [6.312, 0.088, 0.945], [9.699, 7.412, 9.301], [2.228, 2.477, 6.064], [5.92, 0.33, 6.41], [5.939, 3.394, 1.338]]}}, "run_times": ["melt and quench on the learned potential PET-MAD-S 1.6 (with VASP's single points, to correct its pressure), 6 runs (99 to 101 atoms): 7,226 to 7,658 s each on 4 vCPUs (AMD EPYC).", "r²SCAN+rVV10 relaxation in VASP, 6 runs (99 to 101 atoms): 323 to 824 s each on 16 vCPUs (AMD EPYC, Intel Xeon).", "r²SCAN response to a field in VASP, 4 runs (99 to 101 atoms): 1,576 to 1,921 s each on 16 vCPUs (AMD EPYC).", "r²SCAN+rVV10 force constants in VASP, 4 runs (99 to 101 atoms): 740 to 1,082 s each on 16 vCPUs (AMD EPYC).", "r²SCAN+rVV10 elastic constants in VASP, 6 runs (99 to 101 atoms): 730 to 1,350 s each on 16 vCPUs (AMD EPYC, Intel Xeon).", "HSE06 levels in VASP, 4 runs (99 to 101 atoms): 163 to 319 s each on 16 vCPUs (AMD EPYC, Intel Xeon).", "r²SCAN optical spectrum in VASP, 4 runs (99 to 101 atoms): 925 to 1,255 s each on 16 vCPUs (AMD EPYC, Intel Xeon)."]}